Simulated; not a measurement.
{"formula": "Ti4ZnGaC2", "space_group": "P-6m2", "property": "electric field gradients and quadrupole couplings", "method": {"name": "r²SCAN", "program": "dft", "known_error": "In our tests on 74 crystals, 83 quadrupole couplings of various elements lay typically 10% from the measured ones, and within 25% four times in five, though small ones can be far off."}, "notes": ["The gradients are for atoms at rest. Vzz is the tensor's principal value of largest size. A coupling is the size of eQVzz/h, for the isotope's tabulated quadrupole moment Q (Stone, IAEA, INDC(NDS)-0833, 2021). A site's number counts its element's sites in the structure's order."], "caution": "Some of these results are doubtful; see the notes after them.", "structure": {"cell": {"a": 3.055, "c": 13.507}, "sites": [["Ti", "2g", 0, 0, 0.3371], ["Ti", "2h", "1/3", "2/3", 0.1669], ["Zn", "1a", 0, 0, 0], ["Ga", "1d", "1/3", "2/3", 0.5], ["C", "2i", "2/3", "1/3", 0.252]], "relaxed_in": "r²SCAN", "starting_structure": "a calculated one from the Open Quantum Materials Database"}, "values": {"sites": {"Ti1": {"Vzz_1e21_V_per_m2": 1.92, "asymmetry": 0.0, "isotope": "49Ti", "quadrupole_coupling_size_MHz": 11.4, "highest_NQR_line_MHz": 2.45}, "Ti2": {"Vzz_1e21_V_per_m2": 2.75, "asymmetry": 0.0, "isotope": "49Ti", "quadrupole_coupling_size_MHz": 16.4, "highest_NQR_line_MHz": 3.52}, "Zn": {"Vzz_1e21_V_per_m2": -11.1, "asymmetry": 0.0, "isotope": "67Zn", "quadrupole_coupling_size_MHz": 32.8, "highest_NQR_line_MHz": 9.85}, "Ga": {"Vzz_1e21_V_per_m2": -15.6, "asymmetry": 0.0, "Vzz_axis": "along c", "isotope": "69Ga", "quadrupole_coupling_size_MHz": 64.6, "highest_NQR_line_MHz": 32.3}, "C": {"Vzz_1e21_V_per_m2": 0.22, "asymmetry": 0.0}}}, "ground_state": {"method": "r²SCAN", "program": "dft", "energy_above_hull_meV_per_atom": 39, "magnetic_order": "none"}, "notes_on_the_results": {"notes": ["By Löwdin's projections, Ga's p orbital along the axis of Vzz holds 1.09 electrons, and the two across it 0.66 each on average. These counts move charge from anions to cations, so they compare only between sites with like neighbours, and to about 0.03 electron. In our tests such counts followed large changes of a gradient, but not always those of about 10%.", "At Ti1, Ti2, Zn and C, a coarser mesh of k-points may change the gradient by up to a quarter, or by 0.04 × 10²¹ V/m² where it is small."]}, "run_times": {"this_property": ["r²SCAN single point with electric field gradients (8 atoms, 4,374 k-points): 18 s on 16 vCPUs (AMD EPYC).", "r²SCAN single point with electric field gradients (8 atoms, 2,205 k-points): 31 s on 4 vCPUs (AMD EPYC).", "r²SCAN single point (8 atoms, 1,024 k-points): 22 s on 4 vCPUs (AMD EPYC).", "Together these used 8.3 vCPU-minutes."]}}